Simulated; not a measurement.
{"film": "amorphous In–Ga–Zn oxide (In:Ga:Zn = 10:1:1)", "defect": "one added H", "method": "Plane-wave PAW DFT in VASP 6.6.1, with the potentials In_d, Ga_d_GW, Zn, O and H, at 450 eV, in a periodic amorphous cell of about 72 metal atoms, made self-consistent at the one k-point (¼, ¼, ¼). Each run begins with a rough one in PBEsol, which in a charged cell gives a BRMIX warning, as it starts from neutral atoms. Every run is a single point at a structure that r²SCAN relaxed in our DFT code, in a cell that a learned potential had quenched. A defect's structure is a minimum from a search about one site. It needn't be the lowest there, nor its charge the stable one. The cell has one defect for about 100 O, and a uniform background cancels any charge. Its O are matched to the perfect film's by the least movement, which also names any vacant site, and a distance from the defect is from the nearest of that site and its H. r²SCAN and LAK are meta-GGAs, and HSE06 is a screened hybrid. A shift is a core electron's binding energy, as XPS sees it, less its element's mean in the perfect cell. An initial-state shift has no hole, and is that of the depth of r²SCAN's 1s level, for the metals too. A shift with the hole comes from the cost in total energy of taking an electron from one atom's O 1s, In 3d, Ga 2p or Zn 2p shell and out of the cell, while the valence electrons relax, without spin, and the atoms and the other core electrons are held. That cost less the 1s level's depth is set against its mean over eight O, or two atoms of that metal, drawn at random from the perfect cell, and the difference is added to the initial-state shift. A defect's cell is aligned with the perfect one on the levels of the half of the atoms that lie furthest from the defect. The atoms described are any hydroxyl's O, the nearest metal to any H on metal and, where electrons are trapped, the nearby metal or pair of metals whose spheres gain most s electrons in r²SCAN. Beside an H, those must also match the metals that hold the electrons in our DFT code. If that leaves no O or no metal, the most changed one is added, which is that within 4 Å whose 1s level the defect moves most, up or down. In, Ga and Zn count as bonded to O within 2.65, 2.35 and 2.5 Å, and to H within 2.45, 2.2 and 2.25, and H to O within 1.3.", "film's_making": "The film is modelled by 7 cubic, periodic and stoichiometric cells of 177 atoms, with no surface and no hydrogen of their own. A learned potential cooled each from a melt, at 30 K/ps from 1,900 to 700 K, at no pressure. Most compositions were cooled more slowly, but those like this one then tend to crystallise. 1 more of this film's cells was dropped for beginning to crystallise. r²SCAN relaxed the cells to zero pressure, though a cube keeps a shear stress of about 1 GPa, and aged them: it put a vacancy (neutral, and +2) or a proton at each O, or a hydride beside each metal atom, relaxed, undid that and relaxed again, and kept any form that was over 0.04 eV lower with no O–O or metal–metal bond. A wider search can still find lower ones. A sputtered or ALD film isn't made so, and its structure may differ.", "known_errors": "An initial-state shift can have the wrong sign beside a defect: in our first 450 or so defects, r²SCAN's hole added 0.4 to 1.0 eV at a hydroxyl, and took 0.3 to 1.0 eV from a metal with trapped electrons, 0.2 ± 0.1 from a hydride's metal and 0.1 ± 0.2 from an O beside a vacancy. Beside a charged defect that was alone, with no free carriers, the shifts would be roughly 0.2 eV higher for each positive charge and lower for each negative one, which can be 100% of them, and that isn't added. The few drawn atoms leave the zero of the shifts with a hole unsure by about 0.04 eV, or 8% of a shift of 0.5 eV. In five defects' cells, a cutoff of 600 eV or four k-points moved r²SCAN's shifts by at most 0.01 eV, or 2% of their mean size. Between gases, such shifts were within about 5% of those of PySCF with all electrons, though each metal had only two or three gases. No larger cell was tried, and no second code has repeated a film.", "lab_check": "Against hydroxyls' measured O 1s shifts in eight crystalline hydroxides and oxyhydroxides, r²SCAN's were 14% (0.16 eV) off on average, mostly too small, which passes our bar of 25%. LAK's and HSE06's were 12% off. In amorphous InGaZnO₄, ZnGa₂O₄ and ZnAl₂O₄, seven separations of O 1s from a metal's line, less the same in that metal's own oxide, were 92% (0.23 eV) off in r²SCAN, which misses that bar, though the sources themselves scatter by 0.1 to 0.3 eV. The shifts of metal–metal bonds in GaSe and InSe had the right sign and were 33% too small, but are too few for a test. No shift at a vacancy or a hydride was checked.", "series": "XPS shifts: added H atoms in amorphous In–Ga–Zn oxide (In:Ga:Zn = 10:1:1)", "cell": {"name": "cell 7, site 128", "atoms_with_no_defect": "In60 Ga6 Zn6 O105", "side_Å": 13.43, "film's_density_g/cm³": 6.57}, "charge": "+1", "hydrogen_is": "a hydroxyl", "atoms_within_4_Å_of_the_defect_or_described_below,_by_their_numbers_in_this_cell,_xyz_in_Å": "H 177: 0.00 0.00 0.00; O 143: 0.18 -0.79 0.52; O 103: -1.16 2.21 -0.38; In 7: -0.28 -2.79 -0.20; Zn 71: 0.64 2.73 -0.21; In 18: 1.60 -1.16 2.08; O 147: -0.50 0.59 -2.81; O 141: 2.51 -0.20 -1.80; O 102: -3.13 -0.43 -0.42; Ga 61: -2.89 -1.26 1.17; O 112: -1.79 -2.55 -1.67; O 128: 2.10 0.84 2.76; O 155: -1.87 -2.75 1.45; O 173: 0.82 -2.82 -2.15; In 27: 1.50 0.93 -3.20; O 119: 0.82 -3.27 1.48; O 157: 1.66 2.66 -1.92; In 25: -0.70 -1.56 -3.34; In 49: -1.55 2.33 -2.52", "about_this_form": ["The film doesn't go back once this defect is undone, so its changes include a lasting rearrangement."], "atoms": [{"line": "O 1s of atom 143", "is": "a hydroxyl's O", "neighbours_(and_how_many_O_each_metal_has)": "In at 2.14 Å (5 O), In at 2.17 Å (6 O); H at 0.966 Å", "from_the_defect_Å": 0.97, "in_the_perfect_film": "Ga at 1.83 Å (4 O), In at 2.10 Å (5 O), In at 2.19 Å (6 O)", "moved_from_there_Å": 0.25, "initial-state_shift_in_r²SCAN_eV": 0.47, "of_which_the_change_from_the_perfect_film_eV": 0.38, "shift_with_the_hole_eV": {"r²SCAN": 1.36, "LAK": 1.51, "HSE06": 1.38}}, {"line": "In 3d of atom 49", "is": "the most changed metal within 4 Å", "neighbours": "O at 2.05, 2.07, 2.09, 2.18 and 2.42 Å; nearest metal In at 3.17 Å", "from_the_defect_Å": 3.77, "in_the_perfect_film": "O at 2.04, 2.05, 2.07, 2.28 and 2.55 Å; nearest metal In at 3.14 Å", "moved_from_there_Å": 0.21, "initial-state_shift_in_r²SCAN_eV": -0.07, "of_which_the_change_from_the_perfect_film_eV": -0.3, "shift_with_the_hole_eV": {"r²SCAN": -0.05, "LAK": -0.08, "HSE06": -0.05}}], "other_atoms_within_4_Å": {"columns": "the atom (and its neighbours), its distance from the defect in Å, its initial-state shift in r²SCAN, and the change in that from the perfect film, in eV", "rows": ["O 103 (In2Zn, was In2GaZn) 2.52 -0.26 -0.71", "In 7 (6 O) 2.81 -0.30 -0.11", "Zn 71 (4 O) 2.81 0.26 -0.08", "In 18 (5 O) 2.87 0.03 -0.05", "O 147 (In3) 2.91 -0.42 -0.21", "O 141 (In3) 3.10 -0.33 0.09", "O 102 (In2Ga) 3.19 0.26 0.59", "Ga 61 (4 O) 3.36 0.04 0.16", "O 112 (In4) 3.53 -0.08 -0.02", "O 128 (In2Ga) 3.57 0.29 -0.10", "O 155 (In3Ga, was In4) 3.62 -0.01 0.67", "O 173 (In4) 3.64 0.00 0.26", "In 27 (5 O) 3.65 -0.35 -0.09", "O 119 (In4) 3.68 -0.29 -0.10", "O 157 (In3Zn) 3.68 0.63 -0.15", "In 25 (6 O) 3.75 0.06 -0.10"]}, "initial-state_shifts_in_r²SCAN_of_the_cell's_104_O_other_than_a_hydroxyl's": {"mean_change_from_the_perfect_film_of_the_10_within_4_Å_eV": 0.03, "greatest_eV": {"here": 0.88, "at_the_same_sites_in_the_perfect_film": 0.99}, "number_over_+0.8_eV": {"here": 1, "at_the_same_sites_in_the_perfect_film": 1}}, "rough_addition_to_the_shifts_beside_the_defect_if_it_were_alone,_with_no_background_or_free_carriers,_as_a_point_charge_in_the_film's_calculated_static_permittivity_eV": 0.17, "mean_seconds_for_one_hole_on_16_vCPUs,_with_the_last_two_starting_from_r²SCAN's_orbitals": {"the start in PBEsol": 246, "r²SCAN": 359, "LAK": 426, "HSE06": 2488}, "run_times": ["r²SCAN ground state, with core levels and field gradients, in VASP, 2 runs (177 to 178 atoms): 430 to 959 s each on 16 vCPUs (AMD EPYC).", "single points with a core hole in r²SCAN, then LAK, then HSE06, in VASP, 2 runs (178 atoms): 3,350 to 3,691 s each on 16 vCPUs (AMD EPYC, Intel Xeon).", "LAK ground state, with core levels and field gradients, in VASP (178 atoms): 521 s on 16 vCPUs (AMD EPYC).", "HSE06 ground state, with core levels and field gradients, in VASP (178 atoms): 4,474 s on 16 vCPUs (AMD EPYC)."]}